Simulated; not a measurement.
{"formula": "C24H32Br6N4Pb", "space_group": "P-1", "property": "orbital make-up of the electronic states", "method": {"name": "r²SCAN+rVV10, with Löwdin's projections of the states", "program": "our DFT code", "known_error": "In our tests on 61 crystals, our DFT code and VASP agreed within 0.05 eV on a centre and 1 point on a share nine times in ten, but another choice of orbitals often changes a share by 10 to 60% of itself, and typically moves a centre by 0.1 eV, or by 0.3 for an early metal's d and 0.7 for a metal's p."}, "notes": ["Our DFT code projects the states on free atoms' orbitals, made orthogonal by Löwdin's method, and our own script averages over energy, so counts and shares are approximate.", "A shell's centre is the mean energy of the middle 80% of its filled states, over all its element's atoms, and its marks are the means around their 10% and 90% points. Its count includes its share of the bonds, so a formally empty shell has one too.", "Energies are from the valence-band top, and states are counted down to −12 eV, or −17 for Pb 6s. A shell may have gaps between its marks, so its centre is a mean and needn't be a level. Weight in a distant band can pull a mark far out, and the centre too.", "The shares of the highest filled and the lowest empty state are means over any states that are degenerate with them. Those within 0.3 eV can differ, since a flatter band nearby can outweigh that state.", "The rest of the states lies in shells that aren't named, such as most elements' outer s, or in no orbital, as between the atoms.", "These states are calculated without spin–orbit coupling, which would split Br 4p and Pb 6p.", "The remaining notes are on the crystal's structure and ground state.", "Without spin–orbit coupling, the gap in r²SCAN+rVV10 of a halide of Tl or Pb is typically about 10% too narrow."], "caution": "Some of these results are doubtful; see the notes after them.", "values": {"filled_shells": {"N 2p": {"electrons_per_atom": 3.5, "centre_eV": -8.53, "lower_mark_eV": -10.3, "upper_mark_eV": -5.3}, "H 1s": {"electrons_per_atom": 0.6, "centre_eV": -6.44, "lower_mark_eV": -10.0, "upper_mark_eV": -3.6}, "Pb 6s": {"electrons_per_atom": 2.0, "centre_eV": -6.31, "lower_mark_eV": -7.7, "upper_mark_eV": -0.3}, "Pb 6p": {"electrons_per_atom": 1.2, "centre_eV": -2.35, "lower_mark_eV": -2.6, "upper_mark_eV": -1.9}, "C 2p": {"electrons_per_atom": 2.8, "centre_eV": -5.2, "lower_mark_eV": -9.6, "upper_mark_eV": -1.4}, "Br 4p": {"electrons_per_atom": 5.6, "centre_eV": -1.43, "lower_mark_eV": -2.4, "upper_mark_eV": -0.8}}, "shares_within_0.3_eV_of_the_valence_band_top_percent": {"C 2p": 46, "Br 4p": 44, "Pb 6s": 9, "the rest": 1}, "shares_within_0.3_eV_of_the_conduction_band_bottom_percent": {"C 2p": 94, "H 1s": 1, "the rest": 4}, "shares_of_the_highest_filled_state_percent": {"Br 4p": 73, "Pb 6s": 15, "C 2p": 11, "the rest": 1}, "shares_of_the_lowest_empty_state_percent": {"C 2p": 94, "H 1s": 1, "the rest": 4}}, "structure": {"cell": {"a": 7.968, "b": 8.463, "c": 12.274, "alpha": 80.58, "beta": 79.27, "gamma": 62.71}, "sites": [["N", "2i", 0.2219, 0.5546, 0.7556], ["N", "2i", 0.3828, 0.2501, 0.9517], ["H", "2i", 0.1328, 0.4954, 0.7921], ["H", "2i", 0.1684, 0.6734, 0.7913], ["H", "2i", 0.1603, 0.9364, 0.4375], ["H", "2i", 0.1733, 0.8593, 0.6426], ["H", "2i", 0.1796, 0.7171, 0.3212], ["H", "2i", 0.2375, 0.4132, 0.2991], ["H", "2i", 0.265, 0.2461, 0.7048], ["H", "2i", 0.2401, 0.2866, 0.9498], ["H", "2i", 0.3059, 0.1079, 0.3778], ["H", "2i", 0.3171, 0.0278, 0.583], ["H", "2i", 0.3568, 0.5078, 0.9504], ["H", "2i", 0.4653, 0.1364, 0.9107], ["H", "2i", 0.4094, 0.6578, 0.0872], ["H", "2i", 0.4089, 0.2175, 1.0339], ["H", "2i", 0.4827, 0.3232, 0.7341], ["H", "2i", 0.499, 0.5212, 0.7469], ["Pb", "1a", 0, 0, 0], ["C", "2i", 0.1807, 0.8046, 0.4743], ["C", "2i", 0.1888, 0.7616, 0.5895], ["C", "2i", 0.1935, 0.6814, 0.4093], ["C", "2i", 0.2119, 0.5955, 0.6353], ["C", "2i", 0.2235, 0.5075, 0.4551], ["C", "2i", 0.2335, 0.4606, 0.572], ["C", "2i", 0.247, 0.377, 0.3875], ["C", "2i", 0.2637, 0.2858, 0.6162], ["C", "2i", 0.2827, 0.2068, 0.4321], ["C", "2i", 0.2895, 0.1619, 0.5473], ["C", "2i", 0.4236, 0.4407, 0.7803], ["C", "2i", 0.4411, 0.3929, 0.9025], ["Br", "2i", 0.0592, 0.626, 0.1069], ["Br", "2i", 0.1965, 0.048, 0.1708], ["Br", "2i", 0.3592, 0.8592, 0.8409]], "relaxed_in": "r²SCAN+rVV10", "starting_structure": "a measured one from the Crystallography Open Database"}, "ground_state": {"method": "r²SCAN+rVV10", "program": "our DFT code", "energy_above_hull_meV_per_atom": 131, "magnetic_order": "none"}, "notes_on_the_results": {"notes": ["What a shell has below the lowest energy that is counted, as in the 2s bands of N, O and F, is left out, so its count can be short. That limit may run through a band here, so the marks and centres of N 2p may depend on it."]}, "run_times": {"this_property": ["Our DFT code, r²SCAN+rVV10 single point with density of states (67 atoms, 48 k-points, 320-point k-mesh for the density of states): 7.0 min on 16 vCPUs (Intel Xeon)."]}}